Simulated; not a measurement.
{"formula": "Y2IrAuAl4", "space_group": "Amm2", "property": "plasma frequency and Fermi velocity", "method": {"name": "r²SCAN", "program": "The DFT code and BoltzTraP2 26.3.1", "known_error": "In our tests on 28 metals, its plasma frequencies missed the measured ones by 13% in the median and were mostly too high, most of all in the magnets Fe and FeSn, at 1.7 and 2.6 times the measured."}, "notes": ["BoltzTraP2 interpolated the bands from 228 irreducible k-points. The sums over the Fermi surface are at 300 K, without spin–orbit coupling. The plasma frequency is Drude's, unscreened. All electrons are taken to have one mean free path λ, which isn't calculated. Correlations that make electrons heavier are left out."], "structure": {"cell": {"a": 6.982, "b": 4.246, "c": 10.37}, "sites": [["Y", "2a", 0, 0, 0], ["Y", "2b", 0.5, 0, 0.1392], ["Ir", "2a", 0, 0, 0.2801], ["Au", "2b", 0.5, 0, 0.8561], ["Al", "4c", 0.1891, 0, 0.7161], ["Al", "4c", 0.2983, 0, 0.4213]], "relaxed_in": "r²SCAN", "starting_structure": "a calculated one from the Open Quantum Materials Database"}, "values": {"plasma_frequency_eV": 3.73, "rms_fermi_velocity_1e5_m_per_s": 5.45, "resistivity_times_mean_free_path_1e-16_ohm_m2": 20.7, "lowest_plasma_frequency_eV": 2.48, "highest_plasma_frequency_eV": 4.91, "resistivity_times_mean_free_path_along_best_axis_1e-16_ohm_m2": 12.4, "resistivity_times_mean_free_path_along_worst_axis_1e-16_ohm_m2": 43.5}, "ground_state": {"method": "r²SCAN", "program": "dft", "energy_above_hull_meV_per_atom": 50, "magnetic_order": "none"}, "notes_on_the_results": {"notes": ["The plasma frequency is 4.91 eV along b, 3.40 along c and 2.48 along a, with a root mean square of 3.73. On their own k-mesh, these sums have 0.35 states per eV and atom at the Fermi level.", "The resistivity times λ is 12.4 × 10⁻¹⁶ Ω m² along b, 24.3 along c and 43.5 along a, with a harmonic mean of 20.7."]}, "run_times": {"this_property": ["r²SCAN single point with band energies (8 atoms, 288 k-points, bands at 102 k-points): 26 s on 4 vCPUs (AMD EPYC).", "r²SCAN single point with band energies, 2 runs (8 atoms, 288 k-points): 12 s (bands at 320 k-points) and 13 s (bands at 228 k-points) on 16 vCPUs (AMD EPYC).", "BoltzTraP2, band interpolation and Boltzmann transport, 2 runs (8 atoms, 4 bands): 4 s (102 irreducible k-points) and 5 s (228 irreducible k-points) on 4 vCPUs (AMD EPYC).", "Together these used 9.0 vCPU-minutes."]}}